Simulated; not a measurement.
{"formula": "GdAg2CrO4", "space_group": "P-3m1", "property": "band gap", "method": {"name": "HSE06, without phonons or spin–orbit coupling", "program": "dft", "known_error": "In our tests on 44 magnetic insulators of 3d metals, HSE06 missed the measured gap, mostly an edge of absorption, by 0.7 eV on average, and was usually too wide."}, "notes": ["The least direct gap is taken within one spin.", "HSE06's band edges were sought on its k-mesh, at points where the ground state's bands lie at or near their edges, and where its own levels pointed to a narrower gap. So a place that symmetry doesn't fix is usually taken from those bands, and is only rough.", "Excitations within a partly filled d shell can absorb light far below this gap.", "HSE06 with spin–orbit coupling isn't set up here for magnets.", "Coordinates of k are in the reciprocal axes of the conventional cell.", "The remaining notes are on the crystal's structure and ground state.", "r²SCAN+U can choose the wrong magnetic order, or give one to a crystal that really has none."], "caution": "The crystal's structure or ground state is in some doubt; see the notes after the results.", "values": {"band_gap_eV": 3.06, "gap_type": "indirect", "valence_top_at": "L", "conduction_bottom_at": "near k = (0, 0.35, 0.13)", "least_direct_gap_eV": 3.51, "band_gap_with_spin_orbit_eV": null, "sizes_of_the_largest_moments_within_atomic_spheres_μB": {"Gd": 6.84, "Cr": 2.62}}, "structure": {"cell": {"a": 3.292, "c": 12.442}, "sites": [["Ag", "2d", "1/3", "2/3", 0.2628], ["Gd", "1a", 0, 0, 0], ["Cr", "1b", 0, 0, 0.5], ["O", "2d", "1/3", "2/3", 0.0966], ["O", "2d", "1/3", "2/3", 0.4295]], "relaxed_in": "r²SCAN+U (U = 1 eV on Cr)", "starting_structure": "a calculated one from the Open Quantum Materials Database"}, "ground_state": {"method": "r²SCAN+U", "program": "dft", "energy_above_hull_meV_per_atom": 177, "band_gap_eV": 1.93, "magnetic_order": "ferromagnetic", "kind_of_order_is_decided_in_this_method": false}, "notes_on_the_results": {"notes": ["Both edges belong to the majority spin.", "The remaining notes are on the crystal's structure and ground state.", "The magnetic order is undecided, since the lowest states are too close to rank with confidence.", "The gap depends on the order: in r²SCAN+U and on the same k-points, another state, with opposed spins and no net moment, has a gap that is 0.09 eV wider."]}, "run_times": {"this_property": ["HSE06 single point with band energies (8 atoms, 98 k-points, bands at 6 k-points, spin-polarised): 52 s on 16 vCPUs (Intel Xeon)."]}}